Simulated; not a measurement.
{"formula": "C17H12BrF5N2", "space_group": "P1", "property": "refractive index and optical absorption", "method": {"name": "r²SCAN+rVV10 by independent particles, moved to HSE06's gap, without excitons, local fields, phonons or spin–orbit coupling", "program": "dft", "known_error": "In our tests on three crystals of molecules or rare-gas atoms the refractive index was 6 to 9% too high, partly because their relaxed cells are denser than the measured ones."}, "notes": ["Local fields, which are strong in a molecule or a molecular ion, would lower the index most along its bonds, and can halve the birefringence.", "The onsets rest on HSE06's gap, which is too narrow in such crystals, and leave out excitons, which lower a real edge and so take back much of that error, or reverse it. In our two tests, that gap lay 0.3 and 0.4 eV above the measured edge of absorption.", "Coordinates of k are in the reciprocal axes of the conventional cell.", "The remaining notes are on the crystal's structure and ground state.", "In a crystal of molecules, the gap in r²SCAN+rVV10 was typically 35 to 45% narrower than by G₀W₀ in our tests."], "caution": "Some of these results are doubtful; see the notes after them.", "structure": {"cell": {"a": 6.122, "b": 7.125, "c": 8.801, "alpha": 87.07, "beta": 88.05, "gamma": 86.7}, "sites": [["C", "1a", 0, 0, 0], ["C", "1a", 0.0129, 0.4997, 0.8679], ["C", "1a", 0.0558, 0.9691, 0.8493], ["C", "1a", 0.4436, 0.8044, 0.4485], ["C", "1a", 0.4574, 0.9714, 0.3684], ["C", "1a", 0.5894, 0.5803, 0.7723], ["C", "1a", 0.6349, 0.5914, 0.925], ["C", "1a", 0.6463, 0.1205, 0.9306], ["C", "1a", 0.7008, 0.5197, 0.501], ["C", "1a", 0.6979, 0.0913, 0.7789], ["C", "1a", 0.7545, 0.533, 0.6658], ["C", "1a", 0.7474, 0.1277, 0.2058], ["C", "1a", 0.7728, 0.8077, 0.3388], ["C", "1a", 0.7965, 0.0788, 0.0441], ["C", "1a", 0.8473, 0.55, 0.9727], ["C", "1a", 0.9043, 0.0161, 0.7385], ["C", "1a", 0.9677, 0.493, 0.7143], ["H", "1a", 0.0952, 0.4522, 0.6312], ["H", "1a", 0.1762, 0.4638, 0.908], ["H", "1a", 0.3101, 0.7465, 0.5142], ["H", "1a", 0.3434, 0.0922, 0.3529], ["H", "1a", 0.4227, 0.606, 0.736], ["H", "1a", 0.5042, 0.6256, 1.0073], ["H", "1a", 0.5602, 0.4348, 0.4877], ["H", "1a", 0.6204, 0.2416, 0.2101], ["H", "1a", 0.8417, 0.4615, 0.4361], ["H", "1a", 0.8869, 0.5518, 0.0918], ["H", "1a", 0.8951, 0.1738, 0.2558], ["H", "1a", 0.9385, 0.7633, 0.3046], ["N", "1a", 0.641, 0.7053, 0.4288], ["N", "1a", 0.6635, 0.9704, 0.3009], ["Br", "1a", 0.2193, 0.4359, 0.2858], ["F", "1a", 0.1476, 0.9502, 0.1052], ["F", "1a", 0.2526, 0.894, 0.8104], ["F", "1a", 0.4477, 0.1951, 0.9662], ["F", "1a", 0.5538, 0.1387, 0.6717], ["F", "1a", 0.9577, 0.9907, 0.5925]], "relaxed_in": "r²SCAN+rVV10", "starting_structure": "a measured one from the Crystallography Open Database"}, "values": {"refractive_index_at_long_wavelengths": 1.73, "electronic_permittivity": 3.01, "refractive_index_at_589_nm": 1.77, "refractive_index_at_589_nm_by_polarisation": {"at 19° from b": 1.6, "at 13° from c": 1.83, "at 26° from a": 1.87}, "birefringence_at_long_wavelengths": 0.244, "birefringence_at_589_nm": 0.268, "abbe_number": 27, "onset_of_direct_absorption_at_1_per_μm_eV": 4.59, "onset_above_band_gap_eV": 0.06, "onset_of_direct_absorption_at_10_per_μm_eV": 5.26, "direct_absorption_at_589_nm_per_μm": 0, "efficiency_of_an_ideal_solar_cell_0.5_μm_thick_by_direct_absorption_percent": 0.0}, "ground_state": {"method": "r²SCAN+rVV10", "program": "dft", "energy_above_hull_meV_per_atom": 337, "magnetic_order": "none"}, "notes_on_the_results": {"notes": ["Every transition is moved up by 0.85 eV, which makes the least direct gap 4.59 eV, as in HSE06. The band gap in HSE06 is 4.54 eV, and without phonons nothing is absorbed between the two.", "The transition across r²SCAN+rVV10's least direct gap, at a point near k = (0.02, 0.18, 0.21), is weak: its Kane energy 2|p|²/m is 0.10 eV, as a mean over polarisations. The first transition at that point whose mean Kane energy is 1 eV or more lies 1.26 eV higher.", "The polarisations' onsets lie close together: their spread, from where one reaches 1 per μm to where all do, is 0.06 eV.", "Up to 12 eV, the mean ε₂, smoothed by 0.1 eV, has 5 peaks, of which the lowest in energy and the most prominent are 0.46 at 4.8 eV, 8.8 at 6.1 eV, 1.9 at 7.4 eV and 1.5 at 8.5 eV.", "Spin–orbit coupling, which is left out, narrows the least direct gap by 0.12 eV, and may move the onsets by as much.", "The remaining notes are on the crystal's structure and ground state.", "Its volume ends 7% smaller than in the measured structure from which it began. The calculation leaves out thermal and zero-point expansion."]}, "run_times": {"this_property": ["HSE06 single point with band energies (37 atoms, 18 k-points, bands at 9 k-points): 43 s on 16 vCPUs (Intel Xeon).", "r²SCAN+rVV10 single point with independent-particle optics (37 atoms, 48 k-points, 12-point k-mesh for the optics, 158 bands, k·p interpolation between the k-points): 20 s on 16 vCPUs (Intel Xeon).", "r²SCAN+rVV10 single point with independent-particle optics (37 atoms, 48 k-points, 1 k-point for the optics, 57 empty bands): 53 s on 16 vCPUs (Intel Xeon).", "Together these used 31 vCPU-minutes."]}}